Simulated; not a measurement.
{"formula": "Fe2Si", "space_group": "P-3m1", "property": "surface energy and work function", "of": {"face": "(1 0 -1 0)", "termination": "FeSi, with 2 Fe at 1.12 Å beneath it as cut"}, "method": {"name": "r²SCAN on a slab", "program": "dft", "known_error": "In our r²SCAN tests on four faces of Fe and Ni, work functions were 0.25 to 1.0 eV too low, and Fe's mean surface energy matched measurement; other magnets' are untested."}, "notes": ["The slab was started in the crystal's magnetic order, and no other was tried at the face.", "The surface stress is rough: in our test on one face of a metal, it went from 0.8 to 1.9 N/m with the mesh and the thickness.", "The moments are sizes, for each element's outermost atoms, however deep those lie. Each is within a sphere whose radius is about 0.4 of its atom's shortest bond, so a change in that bond at the face changes the value by that alone.", "The cut breaks 42.6 Fe–Si (2.35 to 2.73 Å) and 32.0 Fe–Fe (2.41 to 2.83 Å) bonds per nm², for the two new faces together.", "The slab is bare and stoichiometric. A learned potential (PET-OMat) chose its cut and starting positions, from which r²SCAN relaxed it. A reconstruction may have been missed, and no other thickness was tried.", "The remaining notes are on the crystal's structure and ground state.", "r²SCAN puts the magnetic metals Cr, Fe and Co too low in energy beside many of their compounds, so one that has been made can seem unstable, most of all where that element is among its competing phases.", "r²SCAN can give a metal moments that are too large, or that the real one lacks, and can choose the wrong order."], "values": {"surface_energy_J_per_m2": 2.18, "work_function_eV": 4.54, "tensile_surface_stress_averaged_over_directions_N_per_m": 1.8, "outer_atoms_move_out_from_slab_middle_A": {"Fe": 0.11, "Si": 0.07}, "moment_within_spheres_of_topmost_atoms_μB": {"Fe": 2.86}, "their_moment_within_spheres_in_the_crystal_μB": {"Fe": 1.14}}, "structure": {"cell": {"a": 3.898, "c": 4.813}, "sites": [["Fe", "1a", 0, 0, 0], ["Fe", "1b", 0, 0, 0.5], ["Fe", "2d", "1/3", "2/3", 0.1789], ["Si", "2d", "1/3", "2/3", 0.6797]], "relaxed_in": "r²SCAN", "starting_structure": "a calculated one from the Materials Project", "slab": {"atoms": 48, "thickness_A": 13.5, "surface_cell": {"a": 3.9, "b": 9.63, "gamma": 90.0}}}, "ground_state": {"method": "r²SCAN", "program": "dft", "energy_above_hull_meV_per_atom": 28, "magnetic_order": "antiferromagnetic"}, "run_times": {"this_property": ["The learned potential PET-OMat, first guess at the structure, which DFT may not use (12 atoms): 9 s on 4 vCPUs (AMD EPYC).", "The learned potential PET-OMat, screening and relaxations of candidate slabs, 4 runs: from 27 s (at most 96 atoms, 1 face) to 2.2 min (at most 96 atoms, 12 faces) on 16 vCPUs, summing to 4.2 min.", "r²SCAN relaxation in a fixed cell, 4 runs (spin-polarised, cell with vacuum): from 2.3 min (24 atoms, 100 k-points, 5 steps) to 33 min (48 atoms, 60 k-points, 5 steps) on 16 vCPUs (AMD EPYC), summing to 71 min.", "r²SCAN single point (72 atoms, 48 k-points, spin-polarised, cell with vacuum): 6.4 min on 32 vCPUs (AMD EPYC).", "r²SCAN single point, 7 runs (spin-polarised): from 15 s (12 atoms, 1,372 k-points) to 33 min (48 atoms, 112 k-points, cell with vacuum) on 16 vCPUs (AMD EPYC), summing to 46 min.", "Together these used 36 vCPU-hours.", "These runs were for 4 cuts of its faces together."]}}